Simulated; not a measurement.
{"series": "added X (15.8 per nm², or 1 for each (1×1) cell of the unreconstructed face), on bare Cu(100)", "what_changes": "the halogen X", "about": "These values are gathered from the members' own records, and the series may have further members that aren't given here. A pair of members is compared in the methods that have both. The methods disagree on it if two put it in opposite orders, each by more than any stated margin, and it's otherwise too close to tell if one is within that margin. Signs are counted likewise. A percentage is null where the mean size is within the margin. Agreement between methods doesn't show that they're right.", "quantities": [{"quantity": "the mean energy of 1/2 X₂(g) → X(surface), in eV", "methods_and_checks": ["r²SCAN+rVV10, on the lowest structures that a search on learned potentials and DFT's relaxations found. A mean or a change counts from the starting surface. RPBE and rev-vdW-DF2 are single points on the r²SCAN+rVV10 structures and lattice, and of those only rev-vdW-DF2 has dispersion. The cell keeps the untreated lattice, so a modified layer can be strained. Energies have no zero-point, thermal or spin–orbit terms, and none is a barrier. Against measurements, r²SCAN+rVV10 overbound atoms on metals by a mean 12% of their bonds (28% for halogens), where RPBE erred by 5%, and its shifts of levels were off by 38%. Both missed our marks."], "members": [{"member": "F", "note": "Back bonds broken in the cell: 19. Added atoms that lie beneath a neighbour: 7. Atoms other than H, N, O, S and halogens that lie over 1.2 Å from the starting places that they best match: 3 Cu (up to 2.8 Å; 3 lifted by over 1.5 Å, and at most 2.6).", "r²SCAN+rVV10": -3.0, "RPBE": -2.31, "rev-vdW-DF2": -2.62}, {"member": "Cl", "note": "Back bonds broken in the cell: 43. Added atoms that lie beneath a neighbour: 4. Atoms other than H, N, O, S and halogens that lie over 1.2 Å from the starting places that they best match: 7 Cu (up to 7.0 Å; 7 lifted by over 1.5 Å, and at most 4.8). New bonds among the surface's own atoms: 4 Cu–Cu.", "r²SCAN+rVV10": -1.65, "RPBE": -1.07, "rev-vdW-DF2": -1.4}, {"member": "Br", "note": "Back bonds broken in the cell: 56. Added atoms that lie beneath a neighbour: 6. Atoms other than H, N, O, S and halogens that lie over 1.2 Å from the starting places that they best match: 8 Cu (up to 5.9 Å; 8 lifted by over 1.5 Å, and at most 4.4). With so many moved, another matching of the atoms could give far fewer broken and new bonds.", "r²SCAN+rVV10": -1.4, "RPBE": -0.79, "rev-vdW-DF2": -1.18}], "agreement": {"margin": 0.03, "all methods": {"on_each_member's_sign": {"agree": 3, "disagree": 0}, "on_each_pair's_order": {"agree": 3, "disagree": 0}}, "RPBE against r²SCAN+rVV10": {"on_each_member's_sign": {"agree": 3, "disagree": 0}, "on_each_pair's_order": {"agree": 3, "disagree": 0}, "mean_difference": 0.627, "mean_absolute_difference_as_percent_of_the_mean_size": 31.1, "mean_absolute_difference_in_changes_between_members_as_percent_of_their_mean_size": 6.9}, "rev-vdW-DF2 against r²SCAN+rVV10": {"on_each_member's_sign": {"agree": 3, "disagree": 0}, "on_each_pair's_order": {"agree": 3, "disagree": 0}, "mean_difference": 0.283, "mean_absolute_difference_as_percent_of_the_mean_size": 14.0, "mean_absolute_difference_in_changes_between_members_as_percent_of_their_mean_size": 10.0}}}, {"quantity": "the change of the work function, in eV", "methods_and_checks": ["r²SCAN+rVV10, on the lowest structures that a search on learned potentials and DFT's relaxations found. A mean or a change counts from the starting surface. RPBE and rev-vdW-DF2 are single points on the r²SCAN+rVV10 structures and lattice, and of those only rev-vdW-DF2 has dispersion. The cell keeps the untreated lattice, so a modified layer can be strained. Energies have no zero-point, thermal or spin–orbit terms, and none is a barrier. Against measurements, r²SCAN+rVV10 overbound atoms on metals by a mean 12% of their bonds (28% for halogens), where RPBE erred by 5%, and its shifts of levels were off by 38%. Both missed our marks. A rebuilt layer's shift of levels depends on the structure that its search ended in, which all the methods share. In 76 such layers a second search moved it by a mean 22% (0.24 eV) in r²SCAN+rVV10, and by up to 2 eV, with a change of sign. It moved 78 plain overlayers' shifts by a mean 4%, and seven of those by 0.05 to 0.5 eV."], "members": [{"member": "F", "r²SCAN+rVV10": 1.88, "RPBE": 1.93, "rev-vdW-DF2": 1.99}, {"member": "Cl", "r²SCAN+rVV10": 1.1, "RPBE": 1.15, "rev-vdW-DF2": 1.09}, {"member": "Br", "r²SCAN+rVV10": 0.96, "RPBE": 0.89, "rev-vdW-DF2": 0.81}], "agreement": {"margin": 0.03, "all methods": {"on_each_member's_sign": {"agree": 3, "disagree": 0}, "on_each_pair's_order": {"agree": 3, "disagree": 0}}, "RPBE against r²SCAN+rVV10": {"on_each_member's_sign": {"agree": 3, "disagree": 0}, "on_each_pair's_order": {"agree": 3, "disagree": 0}, "mean_difference": 0.01, "mean_absolute_difference_as_percent_of_the_mean_size": 4.3, "mean_absolute_difference_in_changes_between_members_as_percent_of_their_mean_size": 13.0}, "rev-vdW-DF2 against r²SCAN+rVV10": {"on_each_member's_sign": {"agree": 3, "disagree": 0}, "on_each_pair's_order": {"agree": 3, "disagree": 0}, "mean_difference": -0.0167, "mean_absolute_difference_as_percent_of_the_mean_size": 6.9, "mean_absolute_difference_in_changes_between_members_as_percent_of_their_mean_size": 28.3}}}, {"quantity": "the energy to take off Cu(g), in eV", "methods_and_checks": ["r²SCAN+rVV10. Each value is one local removal from the lowest structure that a search found, with ligands from within 5 Å. What stays behind was only relaxed, so a value is an upper bound, and can jump by several eV between members with the atom that was within reach and how well its hole heals. All the methods share those structures, so their agreement doesn't make such a jump a trend in etching. None has been checked against a measurement. RPBE and rev-vdW-DF2 are single points on the r²SCAN+rVV10 structures and lattice, and of those only rev-vdW-DF2 has dispersion. The cell keeps the untreated lattice, so a modified layer can be strained. Energies have no zero-point, thermal or spin–orbit terms, and none is a barrier."], "members": [{"member": "F", "note": "Bonds cut: 6 Cu–Cu and 2 Cu–F.", "r²SCAN+rVV10": 3.98, "RPBE": 2.92, "rev-vdW-DF2": 3.49}, {"member": "Cl", "note": "Bonds cut: 2 Cu–Cu and 3 Cu–Cl.", "r²SCAN+rVV10": 3.92, "RPBE": 3.15, "rev-vdW-DF2": 3.53}, {"member": "Br", "note": "Bonds cut: 4 Cu–Br.", "r²SCAN+rVV10": 4.09, "RPBE": 2.87, "rev-vdW-DF2": 3.51}], "agreement": {"margin": 0.03, "all methods": {"on_each_member's_sign": {"agree": 3, "disagree": 0}, "on_each_pair's_order": {"agree": 0, "disagree": 3}}, "RPBE against r²SCAN+rVV10": {"on_each_member's_sign": {"agree": 3, "disagree": 0}, "on_each_pair's_order": {"agree": 0, "disagree": 3}, "mean_difference": -1.02, "mean_absolute_difference_as_percent_of_the_mean_size": 25.4, "mean_absolute_difference_in_changes_between_members_as_percent_of_their_mean_size": 264.7}, "rev-vdW-DF2 against r²SCAN+rVV10": {"on_each_member's_sign": {"agree": 3, "disagree": 0}, "on_each_pair's_order": {"agree": 0, "disagree": 1, "too_close_to_tell": 2}, "mean_difference": -0.487, "mean_absolute_difference_as_percent_of_the_mean_size": 12.2, "mean_absolute_difference_in_changes_between_members_as_percent_of_their_mean_size": 111.8}}}, {"quantity": "the energy to take off CuX(g), in eV", "methods_and_checks": ["r²SCAN+rVV10. Each value is one local removal from the lowest structure that a search found, with ligands from within 5 Å. What stays behind was only relaxed, so a value is an upper bound, and can jump by several eV between members with the atom that was within reach and how well its hole heals. All the methods share those structures, so their agreement doesn't make such a jump a trend in etching. None has been checked against a measurement. RPBE and rev-vdW-DF2 are single points on the r²SCAN+rVV10 structures and lattice, and of those only rev-vdW-DF2 has dispersion. The cell keeps the untreated lattice, so a modified layer can be strained. Energies have no zero-point, thermal or spin–orbit terms, and none is a barrier."], "members": [{"member": "F", "note": "Bonds cut: 7 Cu–Cu and 7 Cu–F. It had 1 of its 1 ligand, but by the net change it left 1 of those behind, and took 1 from other atoms.", "r²SCAN+rVV10": 3.36, "RPBE": 1.7, "rev-vdW-DF2": 2.63}, {"member": "Cl", "note": "Bonds cut: 2 Cu–Cu and 3 Cu–Cl. It had 1 of its 1 ligand already.", "r²SCAN+rVV10": 2.71, "RPBE": 1.69, "rev-vdW-DF2": 2.2}, {"member": "Br", "note": "Bonds cut: 5 Cu–Br. It had 1 of its 1 ligand already.", "r²SCAN+rVV10": 2.88, "RPBE": 1.2, "rev-vdW-DF2": 2.39}], "agreement": {"margin": 0.03, "all methods": {"on_each_member's_sign": {"agree": 3, "disagree": 0}, "on_each_pair's_order": {"agree": 1, "disagree": 1, "too_close_to_tell": 1}}, "RPBE against r²SCAN+rVV10": {"on_each_member's_sign": {"agree": 3, "disagree": 0}, "on_each_pair's_order": {"agree": 1, "disagree": 1, "too_close_to_tell": 1}, "mean_difference": -1.45, "mean_absolute_difference_as_percent_of_the_mean_size": 48.7, "mean_absolute_difference_in_changes_between_members_as_percent_of_their_mean_size": 101.5}, "rev-vdW-DF2 against r²SCAN+rVV10": {"on_each_member's_sign": {"agree": 3, "disagree": 0}, "on_each_pair's_order": {"agree": 3, "disagree": 0}, "mean_difference": -0.577, "mean_absolute_difference_as_percent_of_the_mean_size": 19.3, "mean_absolute_difference_in_changes_between_members_as_percent_of_their_mean_size": 36.9}}}, {"quantity": "the energy to take off CuX₂(g), in eV", "methods_and_checks": ["r²SCAN+rVV10. Each value is one local removal from the lowest structure that a search found, with ligands from within 5 Å. What stays behind was only relaxed, so a value is an upper bound, and can jump by several eV between members with the atom that was within reach and how well its hole heals. All the methods share those structures, so their agreement doesn't make such a jump a trend in etching. None has been checked against a measurement. RPBE and rev-vdW-DF2 are single points on the r²SCAN+rVV10 structures and lattice, and of those only rev-vdW-DF2 has dispersion. The cell keeps the untreated lattice, so a modified layer can be strained. Energies have no zero-point, thermal or spin–orbit terms, and none is a barrier."], "members": [{"member": "F", "note": "Bonds cut: 4 Cu–F. It had 2 of its 2 ligands already.", "r²SCAN+rVV10": 3.02, "RPBE": 1.45, "rev-vdW-DF2": 2.12}, {"member": "Cl", "note": "Bonds cut: 2 Cu–Cu and 4 Cu–Cl. It had 2 of its 2 ligands already.", "r²SCAN+rVV10": 2.2, "RPBE": 0.68, "rev-vdW-DF2": 1.72}, {"member": "Br", "note": "Bonds cut: 6 Cu–Br. It had 2 of its 2 ligands already.", "r²SCAN+rVV10": 2.6, "RPBE": 0.67, "rev-vdW-DF2": 2.2}], "agreement": {"margin": 0.03, "all methods": {"on_each_member's_sign": {"agree": 3, "disagree": 0}, "on_each_pair's_order": {"agree": 1, "disagree": 1, "too_close_to_tell": 1}}, "RPBE against r²SCAN+rVV10": {"on_each_member's_sign": {"agree": 3, "disagree": 0}, "on_each_pair's_order": {"agree": 2, "disagree": 0, "too_close_to_tell": 1}, "mean_difference": -1.67, "mean_absolute_difference_as_percent_of_the_mean_size": 64.2, "mean_absolute_difference_in_changes_between_members_as_percent_of_their_mean_size": 50.0}, "rev-vdW-DF2 against r²SCAN+rVV10": {"on_each_member's_sign": {"agree": 3, "disagree": 0}, "on_each_pair's_order": {"agree": 2, "disagree": 1}, "mean_difference": -0.593, "mean_absolute_difference_as_percent_of_the_mean_size": 22.8, "mean_absolute_difference_in_changes_between_members_as_percent_of_their_mean_size": 61.0}}}]}